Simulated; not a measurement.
{"formula": "Ti6Ir5Pd", "space_group": "C2/m", "property": "Bader charges", "method": {"name": "r²SCAN, with Bader's analysis of the density", "program": "our DFT code", "known_error": "In our tests on over 100 crystals, our DFT code's and VASP's mean charges of an element differed by 0.01 e in the median, and by about 0.3 e at most, in perchlorates, where our DFT code's match a calculation with all the electrons."}, "notes": ["Sites are numbered by element in the order of the structure's list, and are given only where an element's atoms differ by 0.05 e or more.", "A Bader charge is not an oxidation state: in a salt it's usually smaller, and in an alloy it also counts how the atoms share the space.", "Our own script averages the atoms' charges, and gives any maximum of the density on a bond between two like atoms of a non-metal or metalloid to those atoms.", "Electrons between the atoms, as in an electride, count as an atom's unless the density has a maximum there.", "The values leave out spin–orbit coupling.", "The remaining notes are on the crystal's structure and ground state.", "r²SCAN can give a metal moments that are too large, or that the real one lacks, and can choose the wrong order."], "values": {"mean_charges_e": {"Ti": 1.48, "Ir": -1.58, "Pd": -1.03}, "charges_of_unlike_sites_e": {"Ti1": 1.4, "Ti2": 1.53, "Ir1": -1.63, "Ir2": -1.52, "Ir3": -1.6}, "mean_basin_volumes_Å3": {"Ti": 9.2, "Ir": 21.2, "Pd": 18.2}}, "structure": {"cell": {"a": 13.536, "b": 5.913, "c": 4.538, "beta": 99.25}, "sites": [["Ti", "4g", 0, 0.2447, 0], ["Ti", "8j", 0.1637, 0.247, 0.6995], ["Ir", "2c", 0, 0, 0.5], ["Ir", "4i", 0.1741, 0, 0.2077], ["Ir", "4i", 0.3291, 0, 0.799], ["Pd", "2d", 0, 0.5, 0.5]], "relaxed_in": "r²SCAN", "starting_structure": "a calculated one from the Alexandria database"}, "ground_state": {"method": "r²SCAN", "program": "our DFT code", "energy_above_hull_meV_per_atom": 18, "magnetic_order": "antiferromagnetic"}, "run_times": {"this_property": ["Our DFT code, r²SCAN single point with Bader charges (24 atoms, 288 k-points, spin-polarised): 1.8 min on 16 vCPUs (AMD EPYC)."]}}